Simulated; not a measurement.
{"material": "amorphous SiO₂/largely crystalline HfO₂ with an oxide layer of 50% Pa and 50% Ti, at 3.6×10¹⁴ cations/cm²", "family": "thinner and thicker dipole layers between amorphous silica and largely crystalline hafnia", "design": {"dopant": "Pa", "codopant": "Ti", "share": 50, "cations": 4}, "added_cations_1e14_per_cm2": {"Pa": 1.81, "Ti": 1.81}, "method": "Learned potentials made this structure. NEP89 quenched the two films, and PET-MAD relaxed them, and then, with every mass set to 25 u, melted the middle of the stack at 5000 K, held it at 3200 K for 4.5 ps, cooled it to 1400 K in 9 ps and then to 100 K, and relaxed it. r²SCAN at 500 eV (PAW, Γ point, dipole correction) then relaxed it for up to 12 steps, towards 0.12 eV/Å. Atoms tagged 0 stayed where the potentials put them, and those tagged 2 moved as one body. The undoped stacks' and crystalline oxides' values were calculated beforehand in the DFT code, with the same PAW files. A threshold shift is the vacuum step of a blank, which is the same stack with a layer of HfO₂, less this stack's. The blank's layer has as many cations as this one. What HSE06 adds to the blank is taken from a blank with eight. No cell was tested for whether bonds still join the silica to the hafnia.", "check_against_measurements": "At this dose the method failed its check. With La, Al and Y, mean shifts from the blank were 0.165 V off, where predicting no shift gives 0.166, though the three came out in the measured order. From the stack with no layer, which wasn't the check's zero, they were 0.05 V off. The measured values were interpolated or scaled from other doses, and the other elements and quantities are unchecked at this one. No measured shift was compared for Pa. Measured with Ti alone, in other stacks: about +0.25 V for 1 nm of its oxide (Maeng et al., Applied Physics Letters 96, 082905, 2010).", "limits": "There is no silicon channel, gate metal or fixed charge, and the layer was put at the interface by hand. The potentials have no explicit long-range electrostatics. PET-MAD's energies favour large dipoles more than r²SCAN's do, so it probably exaggerates differences between layers. The slab's free faces can set its gap. The melt's height is fixed by an assumed volume for each oxide, which the added thickness mostly repeats.", "note": "This is one small glass. Its step scatters from glass to glass by 0.6 to 1.2 V, depending on the layer, so only the mean of many is a prediction. A state's shares are as the DFT code divides it among the atoms, and another division would give other shares.", "zero_of_the_shifts": "The blank only adds HfO₂ to HfO₂, which should shift nothing, yet its vacuum step lies 0.21 ± 0.05 V from that of the stack with no layer, for an unknown cause. So the zero of these shifts is unsure by about that much, and those from the blank were mostly more negative than the measured ones. This layer's mean shift is negative from the blank and positive from the stack with no layer, so the calculation doesn't show which way it moves a threshold.", "threshold_shift_of_all_cells_V": {"mean": -0.113, "standard_error": 0.058, "cells": 128, "mean_from_the_stack_with_no_layer": 0.1}, "r2SCAN": {"vacuum_step_hafnia_less_silica_eV": -1.577, "slab_gap_eV": 3.136, "highest_filled_state_shares": {"O": 0.93, "Si": 0.0, "Hf": 0.03, "Ti": 0.0, "Pa": 0.03}, "lowest_empty_state_shares": {"O": 0.12, "Si": 0.01, "Hf": 0.01, "Ti": 0.02, "Pa": 0.85}, "threshold_shift_V": 0.348, "largest_force_left_eV_per_angstrom": 0.095, "dopants": {"Pa": {"effective_coordination_number": 5.49, "oxygen_bond_angstrom": 2.201, "share_of_its_oxygens_on_Si": 0.33, "share_of_its_oxygens_on_Hf": 0.75}, "Ti": {"effective_coordination_number": 4.55, "oxygen_bond_angstrom": 1.887, "share_of_its_oxygens_on_Si": 0.36, "share_of_its_oxygens_on_Hf": 0.82}}, "Si_O_Si_bridges": 41, "oxygens_on_one_Si": 14, "O_O_bonds": 0}, "structure_from_the_learned_potentials": {"cell_angstrom": [10.5, 10.5, 28.0], "elements": "O Si Si O O O Si O O O O Si O Si Si O Si Si O O O Si Si O O O O O O O O O Si O O O Si Si O O O Si O O O O Si O Si O Si O O O O Si O O Si Si O O Si Si O O Si O Si O O O Hf O O Hf O O Hf O O O Hf Hf Hf O O Hf O O Hf O O Hf O O O Hf O O O O O O Hf Hf O O O O O O O O O O O Hf Hf O O O O O O Hf Hf O O Hf O O Hf Hf Hf O O O O Hf O Hf Hf Hf O Ti O O O Ti Pa O O Pa O O O", "tags": "1101111001111010111110111011011110010100000000110000011001111100100100001221221122211221221112221111111221112112122212211121221222112222211112211111111111111", "positions_angstrom": [[1.498, 2.607, 9.703], [2.178, 8.529, 9.345], [0.545, 3.571, 8.866], [0.77, 2.332, 12.41], [10.144, 4.286, 10.011], [7.202, 1.275, 19.076], [3.67, 0.558, 11.901], [4.433, 6.752, 5.279], [5.133, 9.379, 5.775], [8.816, 9.065, 10.24], [4.837, 5.443, 9.51], [8.713, 4.923, 10.406], [7.57, 0.005, 11.918], [8.955, 9.348, 6.916], [4.835, 7.993, 15.416], [5.259, 4.156, 5.335], [0.411, 7.546, 13.977], [7.422, 9.182, 11.008], [1.858, 7.748, 13.29], [4.8, 0.741, 10.716], [8.695, 4.916, 12.022], [8.358, 6.497, 8.169], [2.629, 9.131, 13.755], [3.604, 1.551, 13.219], [2.267, 0.688, 11.142], [4.256, 7.725, 7.716], [8.787, 6.408, 9.728], [9.77, 8.6, 13.49], [6.817, 6.023, 8.093], [5.79, 4.641, 16.917], [9.371, 6.344, 17.008], [7.297, 7.856, 11.933], [4.974, 10.182, 9.444], [9.848, 2.943, 7.892], [9.446, 10.3, 8.13], [1.459, 10.239, 14.09], [4.066, 5.213, 5.713], [1.017, 1.669, 10.975], [5.896, 3.523, 7.745], [5.955, 1.586, 5.82], [10.474, 4.151, 5.602], [6.244, 3.152, 6.199], [1.408, 8.662, 7.952], [2.59, 8.597, 5.712], [10.284, 9.016, 5.99], [8.441, 7.936, 7.489], [8.051, 4.002, 13.207], [10.22, 0.86, 10.416], [6.064, 0.06, 6.433], [7.864, 3.404, 6.013], [1.165, 8.214, 6.419], [2.559, 4.74, 5.265], [1.379, 4.453, 7.768], [6.184, 9.22, 9.954], [3.638, 9.553, 12.554], [1.242, 4.994, 6.217], [0.971, 6.608, 6.248], [2.661, 6.942, 9.453], [7.484, 1.016, 13.158], [10.028, 9.935, 9.671], [7.134, 6.49, 15.722], [7.305, 4.243, 9.87], [9.262, 3.897, 6.677], [3.867, 6.323, 8.506], [3.5, 9.473, 9.432], [5.434, 0.229, 7.933], [4.122, 8.143, 6.118], [0.877, 9.072, 10.175], [6.134, 4.733, 8.806], [9.126, 5.378, 7.319], [7.634, 10.082, 6.276], [3.843, 5.244, 7.312], [5.895, 2.541, 18.124], [5.528, 7.687, 20.918], [5.526, 10.41, 20.724], [8.89, 5.002, 18.567], [9.027, 7.686, 20.916], [7.279, 5.2, 22.679], [1.682, 1.998, 14.195], [7.178, 3.95, 18.874], [9.03, 10.41, 20.725], [0.277, 2.76, 22.729], [9.027, 3.908, 22.306], [7.658, 7.843, 17.257], [8.872, 10.464, 18.652], [3.776, 5.201, 22.68], [9.025, 2.436, 20.916], [0.117, 4.796, 15.623], [3.776, 8.009, 22.731], [7.277, 2.759, 22.735], [10.114, 10.064, 15.278], [1.52, 5.728, 16.937], [4.754, 3.518, 14.793], [9.029, 9.157, 22.308], [0.278, 8.009, 22.731], [0.278, 10.451, 22.682], [10.193, 6.106, 14.083], [2.292, 4.799, 18.607], [4.24, 3.868, 18.653], [4.133, 1.293, 19.05], [8.854, 0.634, 16.798], [5.368, 0.799, 16.94], [4.427, 6.425, 15.188], [0.276, 5.201, 22.68], [2.028, 3.907, 22.306], [4.845, 1.598, 15.076], [0.711, 9.786, 17.084], [9.04, 3.729, 14.495], [7.277, 10.45, 22.682], [8.437, 8.779, 15.669], [5.454, 8.239, 16.931], [9.029, 5.16, 20.722], [3.525, 8.913, 15.107], [2.028, 10.409, 20.725], [5.528, 5.161, 20.723], [5.528, 2.436, 20.919], [7.349, 6.468, 18.913], [5.528, 3.907, 22.306], [7.277, 6.572, 21.206], [9.506, 3.692, 17.081], [7.065, 9.298, 18.53], [2.954, 1.388, 15.838], [2.028, 2.435, 20.917], [1.726, 3.003, 18.072], [3.777, 2.76, 22.732], [3.777, 1.32, 21.208], [5.459, 5.492, 18.658], [7.278, 8.008, 22.733], [2.026, 5.16, 20.723], [2.028, 9.156, 22.307], [9.404, 8.514, 18.312], [3.192, 9.565, 18.124], [0.276, 6.571, 21.205], [5.528, 9.157, 22.308], [0.276, 1.321, 21.206], [2.027, 7.687, 20.915], [3.777, 10.451, 22.683], [0.613, 7.991, 15.534], [5.938, 8.366, 14.279], [0.49, 7.58, 17.504], [1.545, 3.856, 14.797], [7.276, 1.321, 21.208], [3.777, 6.572, 21.205], [5.112, 10.009, 18.446], [6.091, 0.72, 13.883], [8.73, 2.238, 15.883], [3.713, 6.385, 19.037], [6.854, 5.018, 13.686], [8.688, 0.865, 14.25], [5.602, 5.042, 15.174], [7.767, 7.386, 13.908], [0.132, 1.006, 19.099], [0.236, 1.557, 15.529], [2.034, 0.871, 17.878], [0.331, 6.097, 19.108], [7.002, 2.512, 16.239], [7.535, 2.578, 12.658]]}, "structure_after_r2SCAN": {"cell_angstrom": [10.5, 10.5, 28.0], "elements": "O Si Si O O O Si O O O O Si O Si Si O Si Si O O O Si Si O O O O O O O O O Si O O O Si Si O O O Si O O O O Si O Si O Si O O O O Si O O Si Si O O Si Si O O Si O Si O O O Hf O O Hf O O Hf O O O Hf Hf Hf O O Hf O O Hf O O Hf O O O Hf O O O O O O Hf Hf O O O O O O O O O O O Hf Hf O O O O O O Hf Hf O O Hf O O Hf Hf Hf O O O O Hf O Hf Hf Hf O Ti O O O Ti Pa O O Pa O O O", "tags": "1101111001111010111110111011011110010100000000110000011001111100100100001221221122211221221112221111111221112112122212211121221222112222211112211111111111111", "positions_angstrom": [[1.494, 2.605, 9.695], [2.164, 8.519, 9.346], [0.545, 3.571, 8.866], [0.718, 2.349, 12.375], [10.146, 4.287, 10.009], [7.06, 1.37, 18.985], [3.614, 0.559, 11.877], [4.433, 6.752, 5.279], [5.133, 9.379, 5.775], [8.795, 9.075, 10.247], [4.838, 5.446, 9.509], [8.713, 4.92, 10.385], [7.517, 0.114, 11.822], [8.955, 9.348, 6.916], [4.685, 8.021, 15.383], [5.259, 4.156, 5.335], [0.28, 7.604, 13.918], [7.39, 9.245, 10.978], [1.73, 7.796, 13.243], [4.763, 0.736, 10.713], [8.673, 4.921, 11.994], [8.358, 6.497, 8.169], [2.507, 9.173, 13.71], [3.528, 1.558, 13.189], [2.223, 0.682, 11.11], [4.256, 7.725, 7.716], [8.788, 6.412, 9.727], [9.637, 8.654, 13.432], [6.817, 6.023, 8.093], [5.592, 4.637, 16.845], [9.225, 6.415, 16.943], [7.21, 7.958, 11.951], [4.948, 10.186, 9.431], [9.848, 2.943, 7.892], [9.446, 10.3, 8.13], [1.352, 10.295, 14.039], [4.066, 5.213, 5.713], [0.985, 1.672, 10.952], [5.896, 3.523, 7.745], [5.955, 1.586, 5.82], [10.474, 4.151, 5.602], [6.244, 3.152, 6.199], [1.408, 8.662, 7.952], [2.59, 8.597, 5.712], [10.284, 9.016, 5.99], [8.441, 7.936, 7.489], [7.958, 4.059, 13.162], [10.193, 0.864, 10.397], [6.064, 0.06, 6.433], [7.864, 3.404, 6.013], [1.165, 8.214, 6.419], [2.559, 4.74, 5.265], [1.379, 4.453, 7.768], [6.165, 9.232, 9.922], [3.556, 9.561, 12.534], [1.242, 4.994, 6.217], [0.971, 6.608, 6.248], [2.656, 6.935, 9.451], [7.388, 1.082, 13.092], [10.017, 9.931, 9.668], [6.966, 6.544, 15.704], [7.31, 4.236, 9.857], [9.262, 3.897, 6.677], [3.867, 6.323, 8.506], [3.483, 9.469, 9.423], [5.434, 0.229, 7.933], [4.122, 8.143, 6.118], [0.855, 9.054, 10.177], [6.134, 4.733, 8.806], [9.126, 5.378, 7.319], [7.634, 10.082, 6.276], [3.843, 5.244, 7.312], [5.74, 2.636, 18.046], [5.376, 7.777, 20.826], [5.374, 10.5, 20.632], [8.739, 5.082, 18.487], [8.875, 7.776, 20.824], [7.127, 5.29, 22.587], [1.593, 2.058, 14.171], [7.025, 4.041, 18.782], [8.878, 10.5, 20.633], [0.125, 2.85, 22.637], [8.875, 3.998, 22.214], [7.498, 7.929, 17.205], [8.735, 10.552, 18.56], [3.624, 5.291, 22.587], [8.873, 2.526, 20.824], [-0.005, 4.859, 15.573], [3.624, 8.099, 22.639], [7.125, 2.849, 22.642], [9.979, 10.125, 15.21], [1.37, 5.825, 16.853], [4.702, 3.571, 14.619], [8.877, 9.247, 22.216], [0.126, 8.099, 22.639], [0.126, 10.541, 22.59], [10.043, 6.178, 14.054], [2.14, 4.89, 18.528], [4.08, 3.966, 18.611], [3.978, 1.388, 18.954], [8.687, 0.682, 16.695], [5.255, 0.885, 16.869], [4.271, 6.452, 15.178], [0.124, 5.291, 22.587], [1.876, 3.997, 22.214], [4.772, 1.663, 14.987], [0.542, 9.866, 17.045], [8.944, 3.76, 14.438], [7.125, 10.54, 22.589], [8.272, 8.829, 15.577], [5.302, 8.29, 16.897], [8.877, 5.25, 20.63], [3.38, 8.942, 15.074], [1.876, 10.5, 20.632], [5.376, 5.251, 20.631], [5.376, 2.526, 20.827], [7.195, 6.548, 18.826], [5.376, 3.997, 22.214], [7.125, 6.662, 21.114], [9.357, 3.757, 17.011], [6.924, 9.402, 18.455], [2.873, 1.508, 15.799], [1.876, 2.525, 20.824], [1.574, 3.112, 17.977], [3.625, 2.85, 22.64], [3.625, 1.41, 21.115], [5.302, 5.58, 18.563], [7.126, 8.099, 22.641], [1.874, 5.251, 20.631], [1.876, 9.247, 22.215], [9.242, 8.593, 18.233], [3.056, 9.687, 18.027], [0.124, 6.661, 21.113], [5.376, 9.247, 22.216], [0.124, 1.411, 21.114], [1.875, 7.777, 20.823], [3.625, 10.541, 22.59], [0.467, 8.077, 15.472], [5.798, 8.367, 14.249], [0.34, 7.659, 17.437], [1.416, 3.925, 14.737], [7.124, 1.411, 21.116], [3.625, 6.662, 21.113], [4.974, 10.104, 18.375], [6.016, 0.715, 13.83], [8.606, 2.315, 15.827], [3.566, 6.484, 18.945], [6.812, 5.124, 13.65], [8.608, 0.945, 14.167], [5.49, 5.1, 15.111], [7.647, 7.456, 13.898], [-0.015, 1.114, 19.003], [0.15, 1.6, 15.514], [1.874, 0.962, 17.781], [0.19, 6.187, 19.024], [6.868, 2.584, 16.126], [7.374, 2.656, 12.633]]}, "run_times": ["melt and quench of 2 cells with the learned potential PET-MAD, 64 runs (157 atoms): 2,881 to 5,072 s each on 4 vCPUs (AMD EPYC, Intel Xeon).", "r²SCAN relaxation, 128 runs (157 atoms): 194 to 1,286 s each on 16 vCPUs (AMD EPYC, Intel Xeon).", "HSE06 single point, 4 runs (157 atoms): 409 to 692 s each on 16 vCPUs (AMD EPYC)."]}